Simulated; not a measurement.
{"formula": "Pd15InBi4", "space_group": "P4/mmm", "property": "optical response and colour of a metal", "method": {"name": "r²SCAN", "program": "dft", "known_error": "In our tests on 21 metals, its reflectance near 633 nm missed the measured one by 4 percentage points in the median, but by 19 to 28 in copper, TiN and AuAl₂, and in an earlier test by 38 in VN."}, "notes": ["The spectrum is that of independent particles, without local fields or spin–orbit coupling. The free electrons' damping isn't calculated, but taken as 0.1 eV. The transitions between bands are smeared by 0.1 eV, and their lifetimes, which would smooth peaks and dips, are left out.", "A reflectance is a flat surface's at normal incidence, and the colour is that of its mirror reflection in daylight. They and ε are means over polarisations. The film is free-standing and has that mean ε, and the sunlight is AM1.5G. The sphere is far smaller than the wavelength, and a value for a range is a mean over photon energy.", "The lowest plasmon is taken as the first energy at which ε₁ rises through zero with an ε₂ under 2, or under 5 if that zero is sharp."], "values": {"unscreened_plasma_energy_of_free_electrons_eV": 3.21, "least_unscreened_plasma_energy_over_polarisations_eV": 2.47, "polarisation_of_plasmon_and_onset": "across c", "lowest_plasmon_eV": null, "interband_onset_eV": null, "reflectance_percent": {"450 nm": 64, "550 nm": 66, "633 nm": 67, "650 nm": 67}, "permittivity_at_633_nm": {"ε1": -9.2, "ε2": 37}, "interband_ε2": {"0.5 eV": 37, "0.75 eV": 29, "1 eV": 38, "1.25 eV": 34, "1.5 eV": 36, "2 eV": 35, "3 eV": 12, "5 eV": 6.9}, "plasmonic_quality_−ε1/ε2_at_633_nm": 0.25, "colour_CIELAB": {"L*": 85, "a*": 0, "b*": 2, "C*": 2}, "sunlight_absorbed_by_an_opaque_piece_percent": 37, "daylight_through_a_10_nm_film_percent": 15, "width_of_hyperbolic_range_eV": 0.0, "absorption_of_a_small_sphere_in_water_um2_per_um3": {"400 to 700 nm": 13, "700 to 1350 nm": 3.3}, "mean_interband_ε2_from_800_to_2500_nm": 33}, "structure": {"cell": {"a": 4.09, "c": 20.296}, "sites": [["Pd", "1a", 0, 0, 0], ["Pd", "2e", 0, 0.5, 0.5], ["Pd", "2g", 0, 0, 0.1994], ["Pd", "2g", 0, 0, 0.3993], ["Pd", "4i", 0, 0.5, 0.096], ["Pd", "4i", 0, 0.5, 0.2982], ["In", "1c", 0.5, 0.5, 0], ["Bi", "2h", 0.5, 0.5, 0.194], ["Bi", "2h", 0.5, 0.5, 0.3983]], "relaxed_in": "r²SCAN", "starting_structure": "a calculated one from the Alexandria database"}, "ground_state": {"method": "r²SCAN", "program": "dft", "energy_above_hull_meV_per_atom": 16, "magnetic_order": "none"}, "notes_on_the_results": {"notes": ["The free electrons' plasma energy is 3.21 eV (3.5 across c and 2.5 along c). The plasmon is given for light polarised across c, where the crystal conducts best. That polarisation's ε₁ first rises through zero at 0.70 eV, but with an ε₂ of 34 that is too damped to count as a plasmon. That polarisation has no plasmon up to 24 eV.", "Up to 8 eV, the mean ε₂ of the transitions between bands has a local peak of 45 at 1.8 eV. For light polarised across c, the ε₂ of the transitions between bands is already over 1 at 0.3 eV, the lowest energy that is looked at, so no onset is given.", "The absorption of a small sphere of it in water has no strong, clear peak between 0.5 and 5 eV, but rises to 69 μm² per μm³ by 5 eV. The sphere's plasmon needs ε₁ near −3.5 and a small ε₂.", "From 7.37 eV to 7.51 eV, ε₁ is negative for one polarisation and positive for another. But to count as hyperbolic it has to be larger in size than ε₂ in both, and no such range is 0.05 eV wide. Within that stretch it comes nearest at 7.40 eV, where ε is −0.08 + 3.2i across c and 0.08 + 3.0i along c."]}, "run_times": {"this_property": ["r²SCAN single point with independent-particle optics (20 atoms, 256 k-points, 128-point k-mesh for the optics, 354 bands, k·p interpolation between the k-points): 2.4 min on 16 vCPUs (Intel Xeon)."]}}